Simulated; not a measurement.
{"formula": "C9H14AgN5S3", "space_group": "P6_3/m", "property": "band gap under pressure", "method": {"name": "r²SCAN+rVV10, from cells of slightly less and more volume with the shape and atoms relaxed, at 0 K", "program": "dft", "known_error": "In our tests of r²SCAN on nine mostly stiff crystals without moments, the gap's dE/d ln V was on average 1.0 eV from the measured one and its dE/dP 7 meV per GPa, though a soft crystal's error per GPa can be many times that."}, "notes": ["Its molecules, chains or layers are only weakly bound to one another, so the modulus, and any slope per GPa, is rough.", "The remaining notes are on the crystal's structure and ground state.", "r²SCAN+rVV10 puts Cu's and Ag's filled d levels too high, so such a compound's gap is typically 0.6 to 1.1 eV too narrow, and can close."], "caution": "Some of these results are doubtful; see the notes after them.", "structure": {"cell": {"a": 10.066, "c": 7.117}, "sites": [["Ag", "2b", 0, 0, 0], ["C", "6h", 0.1767, 0.3563, 0.25], ["C", "12i", 0.1761, 0.6236, 0.6425], ["N", "4f", "1/3", "2/3", 0.5752], ["N", "6h", 0.1549, 0.4607, 0.25], ["H", "4f", "1/3", "2/3", 0.0699], ["H", "12i", 0.0984, 0.5102, 0.5866], ["H", "12i", 0.148, 0.7066, 0.5847], ["S", "6h", 0.0027, 0.7903, 0.25]], "relaxed_in": "r²SCAN+rVV10", "starting_structure": "a measured one from the Crystallography Open Database"}, "values": {"gap_slope_with_pressure_meV_per_GPa": -33.1, "gap_slope_with_log_volume_eV": 0.82, "least_direct_gap_slope_with_log_volume_eV": 0.82, "hydrostatic_bulk_modulus_GPa": 24.8}, "ground_state": {"method": "r²SCAN+rVV10", "program": "dft", "energy_above_hull_meV_per_atom": 196, "band_gap_eV": 3.43, "magnetic_order": "none"}, "notes_on_the_results": {"notes": ["With 2% less and more volume (steps of 0.02 in ln V), and the shape and atoms relaxed, the pressure changes by +0.53 and −0.46 GPa, which is a bulk modulus of 24.8 GPa. Each 1% of volume changes a by 0.38% and c by 0.24%.", "The r²SCAN+rVV10 gap changes by −17 meV when squeezed and by +16 meV when stretched, so dE/d ln V is 0.82 eV and dE/dP is −33.1 meV per GPa.", "The gap stays direct, so the least direct gap has nearly the same slope.", "A slope of under 1 eV in the volume is within the method's error, so even its sign is unsure."]}, "run_times": {"this_property": ["r²SCAN+rVV10 relaxation in a fixed cell, 5 runs (64 atoms, 96 k-points): from 19 s (1 step) to 46 s (6 steps) on 16 vCPUs, summing to 2.5 min.", "r²SCAN+rVV10 single point with band energies, 3 runs (64 atoms, 36 k-points, bands at 21 k-points): 14 to 22 s each on 16 vCPUs, summing to 53 s.", "Together these used 54 vCPU-minutes."]}}